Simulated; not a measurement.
{"formula": "Ba2MnO3", "space_group": "C2/c", "property": "Bader charges", "method": {"name": "r²SCAN+U (U = 1.7 eV on Mn), with Bader's analysis of the density", "program": "our DFT code", "known_error": "In our tests on over 100 crystals, our DFT code's and VASP's mean charges of an element differed by 0.01 e in the median, and by about 0.3 e at most, in perchlorates, where our DFT code's match a calculation with all the electrons."}, "notes": ["A Bader charge is not an oxidation state: in a salt it's usually smaller, and in an alloy it also counts how the atoms share the space.", "Our own script averages the atoms' charges, and gives any maximum of the density on a bond between two like atoms of a non-metal or metalloid to those atoms.", "The remaining notes are on the crystal's structure and ground state.", "A measured crystal that otherwise matches it is reported with a distortion to a lower symmetry, which the calculated one lacks.", "In our tests on oxides of divalent Mn or Ni, the gap in r²SCAN with a U was mostly too narrow, by up to 1.8 eV.", "r²SCAN+U can choose the wrong magnetic order, or give one to a crystal that really has none."], "structure": {"cell": {"a": 5.825, "b": 11.6, "c": 12.696, "beta": 93.76}, "sites": [["Ba", "8f", 0.2292, 0.2056, 0.3498], ["Ba", "8f", 0.2353, 0.1052, 0.9262], ["Mn", "8f", 0.2156, 0.4967, 0.8323], ["O", "4e", 0, 0.005, 0.25], ["O", "4e", 0, 0.3929, 0.25], ["O", "8f", 0.1842, 0.3268, 0.8683], ["O", "8f", 0.2276, 0.0979, 0.5357]], "relaxed_in": "r²SCAN+U (U = 1.7 eV on Mn)", "starting_structure": "a measured one from the Crystallography Open Database"}, "values": {"mean_charges_e": {"Ba": 1.49, "Mn": 1.34, "O": -1.44}, "mean_basin_volumes_Å3": {"Ba": 23.9, "Mn": 11.8, "O": 15.8}}, "ground_state": {"method": "r²SCAN+U", "program": "our DFT code", "energy_above_hull_meV_per_atom": 0, "magnetic_order": "antiferromagnetic"}, "notes_on_the_results": {"notes": ["The remaining notes are on the crystal's structure and ground state.", "The crystal's relaxation began in space group Cc with 24 atoms in the primitive cell, and ended within 0.03 Å of the higher symmetry of space group C2/c."]}, "run_times": {"this_property": ["Our DFT code, r²SCAN+U single point with Bader charges (24 atoms, 120 k-points, spin-polarised): 70 s on 16 vCPUs (AMD EPYC)."]}}